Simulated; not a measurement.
{"formula": "LaZnAsSe", "space_group": "R-3m", "property": "electric field gradients and quadrupole couplings", "method": {"name": "r²SCAN+rVV10", "program": "dft", "known_error": "In our tests on 74 crystals, 83 quadrupole couplings of various elements lay typically 10% from the measured ones, and within 25% four times in five, though small ones can be far off."}, "notes": ["The gradients are for atoms at rest. Vzz is the tensor's principal value of largest size. A coupling is the size of eQVzz/h, for the isotope's tabulated quadrupole moment Q (Stone, IAEA, INDC(NDS)-0833, 2021)."], "caution": "The crystal's structure or ground state is in some doubt; see the notes after the results.", "values": {"sites": {"La": {"Vzz_1e21_V_per_m2": 6.02, "asymmetry": 0.0, "isotope": "139La", "quadrupole_coupling_size_MHz": 30.0, "highest_NQR_line_MHz": 6.42}, "Zn": {"Vzz_1e21_V_per_m2": -0.97, "asymmetry": 0.0, "isotope": "67Zn", "quadrupole_coupling_size_MHz": 2.85, "highest_NQR_line_MHz": 0.855}, "As": {"Vzz_1e21_V_per_m2": -6.68, "asymmetry": 0.0, "Vzz_axis": "along c (towards a neighbouring Zn)", "isotope": "75As", "quadrupole_coupling_size_MHz": 50.2, "highest_NQR_line_MHz": 25.1}, "Se": {"Vzz_1e21_V_per_m2": 4.82, "asymmetry": 0.0}}}, "structure": {"cell": {"a": 4.312, "c": 39.488}, "sites": [["La", "6c", 0, 0, 0.093], ["Zn", "6c", 0, 0, 0.3096], ["As", "6c", 0, 0, 0.3745], ["Se", "6c", 0, 0, 0.2048]], "relaxed_in": "r²SCAN+rVV10", "starting_structure": "a calculated one from the Alexandria database"}, "ground_state": {"method": "r²SCAN+rVV10", "program": "dft", "energy_above_hull_meV_per_atom": 128, "magnetic_order": "none"}, "notes_on_the_results": {"notes": ["By Löwdin's projections, As's p orbital along the axis of Vzz holds 1.53 electrons, and the two across it 1.47 each on average. These counts move charge from anions to cations, so they compare only between sites with like neighbours, and to about 0.03 electron. In our tests an imbalance of under 0.2 electron followed the gradient poorly.", "The remaining notes are on the crystal's structure and ground state.", "In r²SCAN+rVV10, a gap as narrow as this crystal's is often half the real one, or less."]}, "run_times": {"this_property": ["r²SCAN+rVV10 single point with electric field gradients (8 atoms, 196 k-points): 17 s on 4 vCPUs (AMD EPYC).", "r²SCAN+rVV10 single point (8 atoms, 196 k-points): 16 s on 4 vCPUs (AMD EPYC).", "Together these used 2.2 vCPU-minutes."]}}